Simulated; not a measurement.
{"formula": "Cs3PtO4", "space_group": "I4/mmm", "property": "effective masses", "method": {"name": "r²SCAN without spin–orbit coupling or phonons, as the bare bands' conductivity masses, averaged over each edge's carriers at 300 K", "program": "The DFT code and BoltzTraP2 26.3.1"}, "notes": ["A carrier's mass is the harmonic mean over directions.", "The distance to the next band is the least at one k-point, among the states within 0.1 eV of the edge.", "Spin–orbit coupling on its heavy atoms can change the masses markedly.", "The moments are held in their order, which a real crystal may have lost at 300 K. Another order, even of nearly the same energy, can halve or double a heavy mass.", "The remaining notes are on the crystal's structure and ground state.", "The magnetic orders were compared without spin–orbit coupling, which is strong on Pt, and can change which is lowest.", "r²SCAN can choose the wrong magnetic order, or give one to a crystal that really has none."], "caution": "Some of these results are doubtful; see the notes after them.", "values": {"electron_mass_mₑ": 5.5, "electron_masses_by_direction_mₑ": {"in the ab plane": 4.0, "along c": 20}, "electron_density_of_states_mass_mₑ": 6.5, "effective_density_of_conduction_states_at_300_K_per_cm3": 4.2e+20, "distance_to_the_next_conduction_band_of_its_spin_eV": 0.0, "hole_mass_mₑ": 7.7, "hole_masses_by_direction_mₑ": {"in the ab plane": 9.2, "along c": 5.9}, "hole_density_of_states_mass_mₑ": 5.7, "effective_density_of_valence_states_at_300_K_per_cm3": 3.4e+20, "distance_to_the_next_valence_band_of_its_spin_eV": 0.14}, "structure": {"cell": {"a": 6.858, "c": 7.839}, "sites": [["Cs", "2a", 0, 0, 0], ["Cs", "4d", 0, 0.5, 0.25], ["Pt", "2b", 0, 0, 0.5], ["O", "8h", 0.3055, 0.3055, 0]], "relaxed_in": "r²SCAN", "starting_structure": "a calculated one from the Alexandria database"}, "ground_state": {"method": "r²SCAN", "program": "dft", "energy_above_hull_meV_per_atom": 0, "magnetic_order": "antiferromagnetic"}, "notes_on_the_results": {"notes": ["Two bands of one spin meet at the conduction bottom, to within 5 meV.", "The gap of these bands, 0.88 eV, is well under HSE06's, 2.06, so their edges may be other states than the real ones, or have other shapes.", "The magnetic cell is twice as large as the crystal's primitive cell. That folds the bands, so the next band can be the same one, brought from another wavevector.", "The remaining notes are on the crystal's structure and ground state.", "Without a U, the gap in r²SCAN of a compound with moments on an open d shell can be several times too narrow."], "on_the_method": {"known_error": "We have no test on magnets or on bands as narrow as its electrons' and holes', whose masses depend strongly on the functional, and whose real carriers often hop as small polarons."}}, "run_times": {"this_property": ["r²SCAN single point with band energies, 5 runs (16 atoms, 96 k-points, spin-polarised): from 11 s (bands at 24 k-points) to 43 s (bands at 320 k-points) on 16 vCPUs (AMD EPYC), summing to 2.2 min.", "BoltzTraP2, band interpolation and Boltzmann transport (16 atoms, 10 bands, 136 irreducible k-points): 5 s on 4 vCPUs (AMD EPYC).", "Together these used 36 vCPU-minutes."]}}